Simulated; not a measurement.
{"material": "amorphous SiO₂/largely crystalline HfO₂ with an oxide layer of 75% Ta and 25% Dy", "family": "dipole layers between amorphous silica and largely crystalline hafnia", "design": {"dopant": "Dy", "codopant": "Ta", "share": 75}, "added_cations_1e14_per_cm2": {"Dy": 1.81, "Ta": 5.44}, "method": "Learned potentials made this structure. NEP89 quenched the two films, and PET-MAD relaxed them, and then, with every mass set to 25 u, melted the middle of the stack at 5000 K, held it at 3200 K for 4.5 ps, cooled it to 1400 K in 9 ps and then to 100 K, and relaxed it. r²SCAN in our DFT code at 500 eV (PAW, Γ point, dipole correction) then relaxed it for up to 12 steps, towards 0.12 eV/Å. Atoms tagged 0 stayed where the potentials put them, and those tagged 2 moved as one body. The undoped stacks' and crystalline oxides' values were calculated beforehand in our DFT code, with the same PAW files. A threshold shift is the vacuum step of a blank, which is the same stack with a layer of HfO₂, less this stack's. The learned potential is poor for open 4f shells, so it melted Y in place of Dy, and only the DFT relaxation tells the two apart. There Dy is trivalent, with its 4f electrons held in the core, so their levels are left out of the gap.", "check_against_measurements": "This method missed its check: for six elements, differences between mean shifts were 0.32 V off, where 0.25 was allowed and predicting no change gives 0.44. That supports a large change's direction, and not its size. The other quantities are unchecked. Measured with Dy alone, in other stacks: about −0.25 V from a 1 nm cap, of which an unknown share reached the interface (Van Elshocht et al., Journal of Vacuum Science and Technology B 27, 209, 2009).", "limits": "There is no silicon channel, gate metal or fixed charge, and the layer was put at the interface by hand. The potentials have no explicit long-range electrostatics. PET-MAD's energies favour large dipoles more than r²SCAN's do, so it probably exaggerates differences between layers. The slab's free faces can set its gap. The melt's height is fixed by an assumed volume for each oxide, which the added thickness mostly repeats.", "note": "This is one small glass. Its step scatters from glass to glass by 0.6 to 1.2 V, depending on the layer, so only the mean of many is a prediction. A state's shares are as our DFT code divides it among the atoms, and another division would give other shares.", "caution": "Some of these results are doubtful; see the notes after them.", "zero_of_the_shifts": "The blank only adds HfO₂ to HfO₂, which should shift nothing, yet its vacuum step lies 0.26 ± 0.05 V from that of the stack with no layer, for an unknown cause. So the zero of these shifts is unsure by about that much, and those from the blank were mostly more negative than the measured ones. This layer's mean shift is negative from the blank and positive from the stack with no layer, so the calculation doesn't show which way it moves a threshold.", "threshold_shift_of_all_cells_V": {"mean": -0.129, "standard_error": 0.079, "cells": 127, "mean_from_the_stack_with_no_layer": 0.136}, "r2SCAN": {"vacuum_step_hafnia_less_silica_eV": -2.442, "slab_gap_eV": 3.607, "highest_filled_state_shares": {"Si": 0.04, "O": 0.94, "Hf": 0.0, "Ta": 0.0, "Dy": 0.01}, "lowest_empty_state_shares": {"Si": 0.0, "O": 0.4, "Hf": 0.59, "Ta": 0.01, "Dy": 0.0}, "threshold_shift_V": 1.194, "largest_force_left_eV_per_angstrom": 0.089, "dopants": {"Dy": {"effective_coordination_number": 5.45, "oxygen_bond_angstrom": 2.248, "share_of_its_oxygens_on_Si": 0.46, "share_of_its_oxygens_on_Hf": 0.31}, "Ta": {"effective_coordination_number": 4.64, "oxygen_bond_angstrom": 1.911, "share_of_its_oxygens_on_Si": 0.08, "share_of_its_oxygens_on_Hf": 0.64}}, "Si_O_Si_bridges": 44, "oxygens_on_one_Si": 8, "O_O_bonds": 0}, "structure_from_the_learned_potentials": {"cell_angstrom": [10.5, 10.5, 30.0], "elements": "Si O O O O O O Si O Si O O Si O Si Si O O O O O O O Si O Si Si Si O Si O O Si O Si O O O Si Si O O O O O O Si Si O O O O O O Si Si O O O O O Si Si O O O O Si O Si O Si Hf O O Hf O O Hf Hf Hf O O Hf O O Hf O O O O O O Hf Hf O O Hf O O O O O O O O Hf O O Hf O O Hf Hf O O Hf O O O O O O Hf O Hf O O O Hf O O O Hf Hf Hf Hf O O O O O Hf Hf Ta Ta Dy Ta O O O Ta O O O O O Ta O O O O O O O O Ta O Dy O", "tags": "11101010101011101001100101010110001111101001011000011100110100110100000121111222111222112121221211121112111222122122121122212111121221212121222211111111111111111111111111", "positions_angstrom": [[4.242, 4.792, 14.368], [2.4, 10.284, 11.014], [1.139, 4.455, 11.74], [4.388, 4.452, 6.385], [0.543, 6.331, 13.612], [7.135, 4.186, 6.318], [2.063, 2.068, 12.086], [8.097, 5.47, 6.693], [5.537, 4.356, 13.499], [2.338, 1.19, 6.129], [6.372, 1.25, 10.116], [5.652, 2.505, 7.762], [5.689, 7.638, 9.982], [7.014, 6.666, 10.131], [8.558, 3.592, 11.953], [0.326, 8.301, 8.754], [8.371, 8.018, 12.312], [5.387, 7.601, 8.363], [7.51, 8.94, 7.296], [7.012, 0.097, 12.415], [3.273, 3.497, 14.536], [2.685, 3.723, 8.097], [7.8, 0.941, 7.887], [0.861, 2.9, 11.346], [9.202, 10.196, 5.741], [6.778, 3.626, 14.27], [0.176, 9.542, 6.072], [0.098, 5.565, 12.262], [9.549, 5.746, 5.992], [3.161, 1.156, 11.276], [7.606, 2.943, 13.07], [5.148, 8.707, 6.101], [6.307, 1.23, 8.534], [0.181, 9.492, 7.686], [1.743, 8.871, 11.253], [8.649, 6.715, 16.861], [9.498, 8.48, 9.704], [2.61, 8.014, 12.391], [7.34, 5.224, 9.446], [5.132, 10.328, 6.357], [3.546, 6.058, 13.538], [1.743, 5.409, 6.157], [5.978, 4.854, 8.599], [10.259, 6.57, 11.085], [0.517, 6.892, 7.964], [3.45, 1.889, 9.851], [4.133, 7.282, 12.493], [0.481, 6.482, 6.39], [0.49, 7.967, 5.604], [2.345, 2.781, 5.672], [3.814, 0.568, 5.812], [5.815, 9.18, 10.49], [1.625, 8.293, 9.745], [9.799, 2.58, 11.664], [2.765, 4.144, 6.527], [6.256, 7.944, 7.032], [7.829, 4.165, 10.606], [4.521, 6.951, 10.937], [8.501, 5.274, 8.269], [4.569, 0.756, 11.916], [6.557, 0.323, 5.694], [7.849, 10.387, 6.625], [5.966, 0.145, 11.259], [0.283, 8.978, 11.93], [1.267, 0.123, 5.5], [0.973, 2.62, 9.756], [5.297, 0.058, 7.983], [2.272, 2.344, 8.842], [1.971, 1.234, 7.713], [5.749, 4.013, 7.208], [7.004, 6.656, 6.413], [9.56, 8.057, 11.292], [9.999, 2.246, 24.065], [1.962, 0.546, 20.855], [10.023, 0.234, 20.068], [0.284, 5.945, 20.418], [6.594, 1.442, 18.402], [3.601, 3.995, 24.492], [2.158, 7.494, 22.97], [4.749, 5.743, 24.058], [6.543, 5.805, 16.59], [7.3, 9.206, 18.832], [6.641, 6.788, 18.474], [9.997, 5.745, 24.074], [5.999, 5.744, 22.473], [6.041, 0.493, 24.439], [0.382, 2.176, 20.416], [10.021, 4.076, 20.429], [8.849, 7.497, 24.5], [4.644, 10.013, 17.766], [8.852, 0.502, 24.5], [2.296, 9.238, 18.942], [8.85, 3.994, 24.495], [4.748, 9.241, 24.064], [0.885, 9.307, 20.396], [0.748, 9.239, 22.488], [9.486, 9.225, 17.631], [8.46, 0.424, 18.735], [3.282, 8.555, 15.153], [0.792, 3.997, 24.438], [4.676, 7.688, 20.375], [1.639, 2.083, 18.875], [7.212, 0.473, 20.83], [3.276, 9.242, 22.676], [7.206, 7.522, 20.889], [1.839, 7.472, 20.897], [3.138, 7.224, 19.164], [8.528, 2.247, 22.676], [0.792, 0.496, 24.438], [7.414, 7.496, 22.967], [4.234, 2.571, 19.408], [3.6, 7.494, 24.491], [9.999, 9.245, 24.075], [2.768, 3.952, 19.031], [8.527, 9.248, 22.689], [3.273, 5.744, 22.675], [5.512, 1.299, 16.649], [0.755, 2.244, 22.483], [1.939, 3.87, 20.856], [4.681, 0.306, 20.326], [0.747, 5.748, 22.486], [3.279, 2.243, 22.682], [6.042, 4.0, 24.439], [5.968, 2.07, 20.286], [3.601, 0.492, 24.495], [5.976, 9.232, 20.4], [8.836, 5.885, 19.459], [3.576, 1.644, 16.914], [2.178, 3.931, 17.12], [7.415, 0.497, 22.972], [0.531, 8.827, 15.157], [8.526, 5.747, 22.685], [6.04, 7.49, 24.434], [6.034, 5.909, 20.238], [7.412, 3.997, 22.966], [3.226, 0.66, 18.912], [4.747, 2.244, 24.071], [6.297, 7.707, 15.834], [6.001, 2.25, 22.488], [6.847, 3.994, 20.676], [0.791, 7.496, 24.448], [6.002, 9.24, 22.481], [2.163, 3.993, 22.966], [2.164, 0.493, 22.968], [8.487, 7.633, 18.484], [1.71, 7.536, 14.666], [7.177, 9.044, 13.769], [1.999, 2.728, 15.745], [9.756, 4.132, 17.442], [4.087, 7.427, 17.484], [9.12, 1.181, 17.069], [8.627, 4.03, 18.823], [6.242, 2.581, 15.367], [4.81, 5.244, 15.82], [6.954, 4.309, 17.99], [7.624, 4.788, 15.129], [1.104, 0.979, 15.824], [10.05, 10.352, 16.035], [5.732, 10.249, 15.455], [1.386, 6.427, 16.026], [9.234, 4.844, 12.782], [8.803, 10.255, 14.772], [4.227, 5.37, 19.462], [8.864, 2.269, 19.545], [0.536, 3.481, 14.946], [1.636, 5.802, 18.974], [4.764, 8.729, 16.27], [5.262, 8.079, 13.233], [9.944, 5.207, 15.496], [10.012, 7.866, 19.816]]}, "structure_after_r2SCAN": {"cell_angstrom": [10.5, 10.5, 30.0], "elements": "Si O O O O O O Si O Si O O Si O Si Si O O O O O O O Si O Si Si Si O Si O O Si O Si O O O Si Si O O O O O O Si Si O O O O O O Si Si O O O O O Si Si O O O O Si O Si O Si Hf O O Hf O O Hf Hf Hf O O Hf O O Hf O O O O O O Hf Hf O O Hf O O O O O O O O Hf O O Hf O O Hf Hf O O Hf O O O O O O Hf O Hf O O O Hf O O O Hf Hf Hf Hf O O O O O Hf Hf Ta Ta Dy Ta O O O Ta O O O O O Ta O O O O O O O O Ta O Dy O", "tags": "11101010101011101001100101010110001111101001011000011100110100110100000121111222111222112121221211121112111222122122121122212111121221212121222211111111111111111111111111", "positions_angstrom": [[4.283, 4.821, 14.247], [2.341, 10.315, 10.99], [1.159, 4.438, 11.667], [4.388, 4.452, 6.385], [0.58, 6.339, 13.49], [7.135, 4.186, 6.318], [2.07, 2.061, 12.098], [8.097, 5.47, 6.693], [5.588, 4.428, 13.371], [2.338, 1.19, 6.129], [6.36, 1.27, 10.117], [5.652, 2.505, 7.762], [5.716, 7.641, 9.966], [7.034, 6.666, 10.119], [8.581, 3.569, 11.906], [0.326, 8.301, 8.754], [8.372, 7.965, 12.274], [5.387, 7.601, 8.363], [7.51, 8.94, 7.296], [7.028, 0.115, 12.379], [3.335, 3.511, 14.367], [2.685, 3.723, 8.097], [7.8, 0.941, 7.887], [0.873, 2.874, 11.33], [9.202, 10.196, 5.741], [6.795, 3.671, 14.168], [0.176, 9.542, 6.072], [0.116, 5.547, 12.167], [9.549, 5.746, 5.992], [3.159, 1.151, 11.265], [7.626, 2.927, 13.018], [5.148, 8.707, 6.101], [6.307, 1.23, 8.534], [0.181, 9.492, 7.686], [1.735, 8.884, 11.229], [8.707, 6.739, 16.685], [9.494, 8.498, 9.69], [2.633, 8.054, 12.351], [7.344, 5.22, 9.432], [5.132, 10.328, 6.357], [3.569, 6.098, 13.474], [1.743, 5.409, 6.157], [5.978, 4.854, 8.599], [10.227, 6.533, 10.993], [0.517, 6.892, 7.964], [3.453, 1.897, 9.855], [4.147, 7.336, 12.469], [0.481, 6.482, 6.39], [0.49, 7.967, 5.604], [2.345, 2.781, 5.672], [3.814, 0.568, 5.812], [5.842, 9.181, 10.478], [1.63, 8.288, 9.735], [9.816, 2.551, 11.654], [2.765, 4.144, 6.527], [6.256, 7.944, 7.032], [7.842, 4.154, 10.581], [4.563, 6.968, 10.941], [8.501, 5.274, 8.269], [4.554, 0.708, 11.904], [6.557, 0.323, 5.694], [7.849, 10.387, 6.625], [5.966, 0.148, 11.238], [0.283, 8.916, 11.926], [1.267, 0.123, 5.5], [0.965, 2.584, 9.747], [5.297, 0.058, 7.983], [2.272, 2.344, 8.842], [1.971, 1.234, 7.713], [5.749, 4.013, 7.208], [7.004, 6.656, 6.413], [9.558, 8.024, 11.252], [10.037, 2.232, 23.862], [2.027, 0.538, 20.655], [10.098, 0.232, 19.875], [0.348, 5.956, 20.206], [6.657, 1.461, 18.22], [3.639, 3.981, 24.288], [2.197, 7.48, 22.767], [4.788, 5.729, 23.855], [6.569, 5.861, 16.461], [7.366, 9.233, 18.64], [6.701, 6.878, 18.296], [10.035, 5.731, 23.87], [6.037, 5.73, 22.27], [6.079, 0.479, 24.236], [0.441, 2.175, 20.215], [10.091, 4.085, 20.205], [8.887, 7.483, 24.297], [4.702, 9.999, 17.58], [8.891, 0.488, 24.297], [2.358, 9.226, 18.741], [8.888, 3.98, 24.292], [4.786, 9.227, 23.86], [0.955, 9.304, 20.191], [0.787, 9.225, 22.285], [9.543, 9.264, 17.458], [8.525, 0.437, 18.564], [3.209, 8.648, 15.063], [0.83, 3.983, 24.235], [4.734, 7.667, 20.16], [1.688, 2.074, 18.677], [7.265, 0.454, 20.634], [3.315, 9.228, 22.473], [7.262, 7.516, 20.689], [1.901, 7.464, 20.694], [3.208, 7.211, 18.945], [8.566, 2.233, 22.473], [0.831, 0.482, 24.235], [7.452, 7.482, 22.763], [4.291, 2.566, 19.224], [3.639, 7.48, 24.287], [10.038, 9.231, 23.872], [2.831, 3.943, 18.829], [8.565, 9.234, 22.486], [3.311, 5.73, 22.472], [5.55, 1.309, 16.491], [0.794, 2.23, 22.279], [2.006, 3.847, 20.656], [4.744, 0.297, 20.128], [0.785, 5.734, 22.283], [3.318, 2.229, 22.478], [6.08, 3.986, 24.235], [6.016, 2.056, 20.096], [3.64, 0.478, 24.291], [6.028, 9.208, 20.191], [8.894, 5.902, 19.28], [3.615, 1.639, 16.751], [2.221, 3.929, 16.926], [7.453, 0.483, 22.769], [0.456, 8.784, 15.061], [8.564, 5.733, 22.482], [6.079, 7.476, 24.231], [6.119, 5.875, 19.991], [7.45, 3.983, 22.763], [3.284, 0.646, 18.726], [4.786, 2.23, 23.868], [6.366, 7.739, 15.688], [6.04, 2.236, 22.285], [6.935, 3.97, 20.53], [0.829, 7.482, 24.245], [6.04, 9.226, 22.278], [2.201, 3.979, 22.762], [2.202, 0.479, 22.764], [8.559, 7.668, 18.292], [1.695, 7.558, 14.566], [7.237, 9.056, 13.706], [2.048, 2.734, 15.551], [9.701, 4.122, 17.239], [4.172, 7.428, 17.277], [9.168, 1.224, 16.907], [8.653, 4.038, 18.681], [6.232, 2.652, 15.269], [4.85, 5.256, 15.702], [6.916, 4.425, 17.973], [7.647, 4.812, 15.03], [1.177, 0.969, 15.616], [10.084, 10.411, 15.847], [5.787, 10.279, 15.288], [1.403, 6.421, 15.907], [9.271, 4.821, 12.739], [8.848, 10.343, 14.581], [4.297, 5.361, 19.233], [8.92, 2.268, 19.393], [0.584, 3.49, 14.767], [1.699, 5.79, 18.78], [4.793, 8.754, 16.044], [5.233, 8.159, 13.256], [9.957, 5.212, 15.318], [10.089, 7.872, 19.611]]}, "notes_on_the_results": {"known_limit": "Where our DFT code holds a lanthanide's 4f shell in the core, it uses pslibrary's PAW files with an added f projector. That projector was set by agreement with VASP, so a repeat in VASP isn't wholly independent. "}, "run_times": ["melt and quench of 2 cells with the learned potential PET-MAD, 64 runs (170 atoms): 2,599 to 6,915 s each on 4 vCPUs (AMD EPYC, Intel Xeon).", "r²SCAN relaxation in our DFT code, 128 runs (170 atoms): 125 to 1,267 s each on 16 vCPUs (AMD EPYC, Intel Xeon).", "HSE06 single point in our DFT code, 4 runs (170 atoms): 543 to 1,200 s each on 16 vCPUs (AMD EPYC, Intel Xeon)."]}